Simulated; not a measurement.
{"formula": "NH4Al(CO3)(OH)2", "space_group": "Pnma", "property": "Seebeck coefficient against doping and temperature", "of": {"carriers": "electrons"}, "method": {"name": "Boltzmann equation at a constant relaxation time, on HSE06's bands with spin–orbit coupling, as our own script fitted them to its levels and r²SCAN's", "program": "The DFT code and BoltzTraP2 26.3.1", "known_error": "In our only tests with gaps over 1 eV in r²SCAN, on three oxides and TiCoSb, whose gaps reach 2.2 eV, it fell short of all 14 measured coefficients, typically by a third. Our checks add no k-points between the lines that a note describes, so a value can occasionally be off by several times what they show, above all where many bands cross near an edge, as in a supercell."}, "notes": ["Each mass is that of one parabolic band with as many electrons and the same conductivity or Seebeck coefficient.", "The values without an axis are for grains of all orientations side by side.", "While one sign of carrier conducts, the coefficient depends on how the relaxation time changes with energy, and not on its length. The second set of values has scattering in proportion to the density of states, which in doped crystals missed measurements by more, nearly always falling short, and sometimes had the wrong sign.", "Doping only moves the Fermi level in the static crystal's bands, which is crude at 10²¹ per cm³. Phonon drag and polarons are left out, and whether the crystal can be so doped or so heated isn't calculated.", "The remaining notes are on the crystal's structure and ground state.", "The gap in r²SCAN+rVV10 is typically 20 to 30% too narrow, by our tests."], "structure": {"cell": {"a": 5.7, "b": 6.488, "c": 11.863}, "sites": [["N", "4c", 0.2324, 0.25, 0.1041], ["H", "4c", 0.0561, 0.25, 0.0833], ["H", "4c", 0.334, 0.25, 0.0323], ["H", "8d", 0.2334, 0.6225, 0.6541], ["H", "8d", 0.2384, 0.5279, 0.8338], ["Al", "4c", 0.484, 0.25, 0.7504], ["C", "4c", 0.2375, 0.25, 0.5387], ["O", "4c", 0.0373, 0.25, 0.5911], ["O", "4c", 0.2424, 0.25, 0.4317], ["O", "4c", 0.4313, 0.25, 0.5945], ["O", "8d", 0.2337, 0.058, 0.7664]], "relaxed_in": "r²SCAN+rVV10", "starting_structure": "a calculated one from the Materials Cloud three-dimensional crystals database, as copied in the data set Massive Atomic Diversity"}, "values": {"net_doping_per_cm3": [1e+18, 1e+19, 1e+20, 1e+21], "seebeck_coefficient_microvolt_per_K": {"300 K": [-435, -242, -87, -37], "600 K": [-531, -335, -157, -61], "900 K": [-596, -400, -214, -86]}, "seebeck_coefficient_with_scattering_by_density_of_states_microvolt_per_K": {"300 K": [-387, -197, -54, 52], "600 K": [-473, -277, -100, 39], "900 K": [-525, -328, -140, 16]}, "seebeck_coefficient_by_axis_microvolt_per_K": {"a": {"300 K": [-437, -244, -90, -48], "600 K": [-538, -342, -167, -82], "900 K": [-613, -416, -233, -109]}, "b": {"300 K": [-428, -235, -76, 34], "600 K": [-509, -312, -126, 27], "900 K": [-554, -357, -164, 0]}, "c": {"300 K": [-437, -245, -91, -35], "600 K": [-536, -340, -162, -52], "900 K": [-600, -402, -216, -75]}}, "conductivity_over_relaxation_time_1e18_per_ohm_m_s": {"300 K": [0.044, 0.44, 4.1, 26], "600 K": [0.041, 0.41, 3.9, 23], "900 K": [0.036, 0.35, 3.3, 20]}, "conductivity_over_relaxation_time_by_axis_1e18_per_ohm_m_s": {"a": {"300 K": [0.049, 0.49, 4.7, 37], "600 K": [0.047, 0.47, 4.6, 34], "900 K": [0.043, 0.43, 4.1, 31]}, "b": {"300 K": [0.032, 0.31, 2.7, 5.5], "600 K": [0.027, 0.26, 2.3, 5.4], "900 K": [0.02, 0.2, 1.7, 5.0]}, "c": {"300 K": [0.051, 0.51, 5.0, 36], "600 K": [0.05, 0.49, 4.8, 30], "900 K": [0.044, 0.44, 4.1, 25]}}, "fermi_level_above_the_conduction_band_bottom_eV": {"300 K": [-0.06, 0.0, 0.11, 0.38], "600 K": [-0.19, -0.06, 0.09, 0.35], "900 K": [-0.34, -0.16, 0.04, 0.32]}, "conductivity_mass_in_electron_masses": {"300 K": [0.64, 0.64, 0.68, 1.1], "600 K": [0.68, 0.69, 0.72, 1.2], "900 K": [0.79, 0.8, 0.85, 1.4]}, "seebeck_mass_in_electron_masses": {"300 K": [0.63, 0.64, 0.66, 1.2], "600 K": [0.67, 0.67, 0.7, 1.0], "900 K": [0.74, 0.74, 0.78, 1.0]}, "highest_power_factor_over_relaxation_time_1e10_W_per_m_K2_s": {"300 K": 3.5, "600 K": 9.9, "900 K": 18}, "doping_at_that_power_factor_per_cm3": {"300 K": 9e+20, "600 K": 2e+20, "900 K": 3e+20}, "seebeck_coefficient_at_that_power_factor_microvolt_per_K": {"300 K": -37, "600 K": -116, "900 K": -136}, "with_a_coefficient_of_at_least_100_microvolt_per_K": {"highest_power_factor_over_relaxation_time_1e10_W_per_m_K2_s": {"300 K": 3.4}, "doping_at_that_power_factor_per_cm3": {"300 K": 5e+19}, "seebeck_coefficient_at_that_power_factor_microvolt_per_K": {"300 K": -130}}, "gap_of_these_bands_eV": 7.39}, "ground_state": {"method": "r²SCAN+rVV10", "program": "dft", "energy_above_hull_meV_per_atom": 0, "magnetic_order": "none"}, "notes_on_the_results": {"notes": ["The bands are r²SCAN's, corrected by a fit to HSE06's own levels at 35 k-points. Near the edges the fit misses a point that is left out of it by about 5 meV, on average.", "The bands have a gap of 7.39 eV, against a gap of 6.09 eV in r²SCAN with spin–orbit coupling.", "Within 0.3 eV of their bottom, the conduction bands have minima at Γ (one valley).", "The sums count the calculated bands' states within 1.2 eV of the band edges, with BoltzTraP2's limit on the Fermi function's argument (fd._FD_XMAX) set to 60. For the second set, our script finds the mean squared velocity at each energy in bins of 0.005 meV, on up to eight randomly shifted k-meshes.", "BoltzTraP2 interpolated the bands from 360 k-points that symmetry leaves distinct, and misses further points near the edges by about 1 meV. The crystal's lattice planes lie up to 11.9 Å apart, so each k-point near a band edge was put on a line of 16 across the zone, at right angles to those planes. As a check, the sums were repeated with lines of half as many, and with a Fourier series that is smoother from one line to the next, each time with other random shifts. That changes the given tables of Seebeck coefficients and conductivities by 3% or less, with a coefficient's size taken as at least 86 μV/K and at most 500.", "The highest power factor is sought among the dopings of 10¹⁷ to 10²¹ per cm³ that give the coefficient the carriers' own sign, and leave the Fermi level within 0.5 eV of the gap. At 300 K its coefficient is under 100 μV/K in size, so the carriers' own conduction of heat would leave a poor thermoelectric."]}, "run_times": {"this_property": ["r²SCAN single point (56 atoms, 24 k-points): 20 s on 4 vCPUs (AMD EPYC).", "r²SCAN single point (56 atoms, 100 k-points): 12 s on 16 vCPUs (AMD EPYC).", "r²SCAN single point with band energies, 2 runs (56 atoms, 24 k-points): 8 s (bands at 4 k-points) and 15 s (bands at 47 k-points) on 16 vCPUs (AMD EPYC).", "r²SCAN+SOC single point with band energies, 5 runs (56 atoms, 24 k-points): from 18 s (bands at 4 k-points) to 53 s (bands at 50 k-points) on 16 vCPUs, summing to 2.6 min.", "Gaussian-process model of a hybrid's correction to the bands, 3 runs: 1 to 2 s each on 4 vCPUs (Intel Xeon), summing to 4 s.", "HSE06+SOC single point with band energies, 3 runs (56 atoms, 8 k-points, light settings): from 94 s to 3.4 min (both of those: bands at 9 k-points) on 32 vCPUs, summing to 6.6 min.", "r²SCAN+SOC single point with band energies, 4 runs (56 atoms, 24 k-points, bands at 72 k-points): 95 s to 4.0 min each on 16 vCPUs (Intel Xeon), summing to 9.1 min.", "BoltzTraP2, band interpolation and Boltzmann transport, 3 runs (56 atoms): from 20 s (23 bands, 195 irreducible k-points) to 25 s (24 bands, 360 irreducible k-points) on 4 vCPUs (AMD EPYC), summing to 69 s.", "BoltzTraP2, band interpolation and search for valleys (56 atoms, 24 bands, 78 irreducible k-points): 2 s on 4 vCPUs (AMD EPYC).", "Together these used 6.9 vCPU-hours."]}}